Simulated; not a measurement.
{"formula": "SrPd4Zn8", "space_group": "I4/mmm", "property": "relaxed structure and formation energy", "method": {"name": "r²SCAN", "program": "dft", "known_error": "On alloys and other crystals with few anions or none in our tests, it missed measured formation enthalpies by 0.05 eV per atom and volumes by 1.5% on average. Its competing phases and elements may have used any of our builds. Put on one zero, their energies agreed within 0.13 meV per atom in nine of ten, but about one magnetic run in fifty ended in another state."}, "notes": ["A learned potential took the relaxation's first steps, and DFT finished it. No distortion of lower symmetry was looked for, except any that an order of spins or orbitals brings, so the crystal may be unstable against one.", "The hull is built from a list of measured and predicted phases of these elements, in the same method. Most of those were relaxed by a learned potential and then loosely by DFT, which in a few left the potential's cell as it was.", "In our tests the cohesive energies of 22 transition metals missed by 0.4 eV per atom on average, and a compound carries its elements' errors in proportion.", "The states at the Fermi level are averaged over about 0.1 eV.", "A label such as Zn1 counts that element's sites, in the structure's order.", "The formation energy is relative to fcc Sr (ferromagnetic in r²SCAN, unlike the real metal; the moments lower that metal by about 8 meV per Sr atom), fcc Pd (ferromagnetic in r²SCAN, unlike the real metal; the moments lower that metal by about 10 meV per Pd atom) and hcp Zn.", "Our list of phases has no other structure of this formula, so none was compared."], "structure": {"cell": {"a": 8.784, "c": 5.458}, "sites": [["Sr", "2a", 0, 0, 0], ["Pd", "8f", 0.25, 0.25, 0.25], ["Zn", "8i", 0.3501, 0, 0], ["Zn", "8j", 0.2718, 0.5, 0]], "relaxed_in": "r²SCAN", "before_relaxation": {"source": "a calculated one from the Alexandria database", "space_group": "I4/mmm", "cell": {"a": 8.891, "c": 5.527}, "sites": [["Sr", "2a", 0, 0, 0], ["Pd", "8f", 0.25, 0.25, 0.25], ["Zn", "8i", 0.3498, 0, 0], ["Zn", "8j", 0.2753, 0.5, 0]]}}, "values": {"formation_energy_eV_per_atom": -0.43, "energy_above_hull_meV_per_atom": 52, "cohesive_energy_eV_per_atom": 2.73, "band_gap_eV": 0.0, "states_at_fermi_level_per_eV_per_atom": 0.39, "unenhanced_sommerfeld_coefficient_mJ_per_K2_per_mol_of_atoms": 0.93, "density_g_per_cm3": 8.17, "volume_Å3_per_atom": 16.2, "magnetic_order": "none", "dimensions_of_bonding": 3, "is_polar": false, "nearest_neighbours_Å": {"Pd–Zn": 2.59, "Zn–Zn": 2.63, "Sr–Zn": 3.08}, "neighbours": {"Sr": "12 Zn (4 at 3.08 and 8 at 3.39 Å) and 8 Pd at 3.39 Å", "Pd": "8 Zn (4 at 2.59 and 4 at 2.73 Å), 2 Pd at 2.73 Å and 2 Sr at 3.39 Å [icosahedron]", "Zn1": "9 Zn (5 at 2.63 to 2.93 and 4 at 3.30 Å), 4 Pd at 2.73 Å and 1 Sr at 3.08 Å", "Zn2": "4 Pd at 2.59 Å, 6 Zn (2 at 2.73, 2 at 2.83 and 2 at 2.93 Å) and 2 Sr at 3.39 Å [distorted icosahedron]"}, "lowest_mixture_of_other_formulas": [{"formula": "PdZn", "space_group": "P4/mmm", "share_of_atoms": 0.386, "formation_energy_eV_per_atom": -0.596, "structure_is_from": "the Materials Project"}, {"formula": "SrPd2Zn3", "space_group": "P6/mmm", "share_of_atoms": 0.344, "formation_energy_eV_per_atom": -0.561, "structure_is_by_analogy": true}, {"formula": "Sr4Zn51", "space_group": "R-3", "share_of_atoms": 0.27, "formation_energy_eV_per_atom": -0.219, "structure_is_from": "the Materials Project"}], "energy_above_that_mixture_meV_per_atom": 52}, "notes_on_the_results": {"notes": ["No lower state came from starting with parallel or opposed spins."]}, "run_times": {"relaxation_and_ground_state": ["The learned potential PET-MAD, first guess at the structure, which DFT may not use (13 atoms): 14 s on 4 vCPUs (AMD EPYC).", "r²SCAN single point, 8 runs (13 atoms): from 9 s (160 k-points, light settings) to 18 s (160 k-points, spin-polarised, light settings) on 4 vCPUs (AMD EPYC), summing to 2.0 min.", "r²SCAN single point, 4 runs (spin-polarised, light settings): from 11 s (13 atoms, 160 k-points) to 50 s (26 atoms, 96 k-points) on 16 vCPUs (AMD EPYC), summing to 85 s.", "r²SCAN relaxation, 2 runs (13 atoms): 9 s (180 k-points, 6 steps) and 19 s (384 k-points, 4 steps) on 16 vCPUs (AMD EPYC).", "r²SCAN single point with band energies (13 atoms, 256 k-points, bands at 139 k-points): 16 s on 16 vCPUs (AMD EPYC).", "Together these used 43 vCPU-minutes."]}}